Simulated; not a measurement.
{"formula": "HfZrCN", "space_group": "R3m", "property": "surface energy and work function", "of": {"face": "(1 0 -1 1)", "terminations": ["half a plane of N, with Hf at 0.70 Å beneath it as cut", "half a plane of N, with Zr at 0.69 Å beneath it as cut"]}, "method": {"name": "r²SCAN on a slab", "program": "dft", "known_error": "In our r²SCAN tests, work functions were 0.2 eV too low on average and up to 0.7 (37 faces of 16 crystals), and five elements' mean surface energies within 21% of measurement; compounds' are untested."}, "notes": ["The surface stress is rough: in our test on one face of a metal, it went from 0.8 to 1.9 N/m with the mesh and the thickness.", "The cut leaves half of one plane on each side, and a face that ends in a whole plane can have very different values.", "The cut breaks 17.0 Hf–Zr (3.24 to 3.30 Å), 11.3 Hf–Hf (3.26 Å), 11.3 Zr–Zr (3.26 Å), 8.5 Hf–N (2.30 Å), 8.5 Zr–N (2.34 Å), 5.7 Hf–C (2.28 Å) and 5.7 Zr–C (2.31 Å) bonds per nm², for the two new faces together.", "The slab's two sides differ, so its energy and stress are their means, and any pair of numbers is in the order of the terminations.", "The slab is bare and stoichiometric. A learned potential (PET-OMat) chose its cut and starting positions, from which r²SCAN relaxed it, with its middle held. A reconstruction may have been missed, and no other thickness was tried.", "The values leave out spin–orbit coupling."], "structure": {"cell": {"a": 3.264, "c": 16.015}, "sites": [["Hf", "3a", 0, 0, 0], ["Zr", "3a", 0, 0, 0.4977], ["C", "3a", 0, 0, 0.7473], ["N", "3a", 0, 0, 0.2506]], "relaxed_in": "r²SCAN", "starting_structure": "a calculated one from the Materials Project", "slab": {"atoms": 48, "thickness_A": 16.7, "surface_cell": {"a": 5.66, "b": 6.53, "gamma": 73.2}}}, "values": {"mean_surface_energy_J_per_m2": 2.62, "work_function_eV": [3.67, 3.4], "mean_tensile_surface_stress_averaged_over_directions_N_per_m": -0.2, "outer_atoms_move_out_from_slab_middle_A": [{"N": -0.25}, {"N": -0.25}]}, "ground_state": {"method": "r²SCAN", "program": "dft", "energy_above_hull_meV_per_atom": 8, "magnetic_order": "none"}, "notes_on_the_results": {"notes": ["Another cut of this face gives 2.82 J/m², as the mean of its two sides.", "Another cut of this face gives 2.81 J/m², as the mean of its two sides."]}, "run_times": {"this_property": ["The learned potential PET-OMat, first guess at the structure, which DFT may not use (4 atoms): 7 s on 4 vCPUs (Intel Xeon).", "The learned potential PET-OMat, screening and relaxations of candidate slabs, 3 runs (at most 112 atoms): from 19 s (1 face) to 2.4 min (13 faces) on 16 vCPUs, summing to 3.1 min.", "r²SCAN relaxation in a fixed cell (28 atoms, 72 k-points, cell with vacuum, 6 steps): 4.4 min on 4 vCPUs (Intel Xeon Platinum 8488C).", "r²SCAN relaxation in a fixed cell, 5 runs (cell with vacuum): from 14 s (12 atoms, 144 k-points, 5 steps) to 5.2 min (48 atoms, 42 k-points, 6 steps) on 16 vCPUs, summing to 8.4 min.", "r²SCAN single point, 7 runs: from 26 s (8 atoms, 2,160 k-points) to 3.8 min (48 atoms, 90 k-points, cell with vacuum) on 16 vCPUs, summing to 12 min.", "r²SCAN single point, 4 runs: from 41 s (4 atoms, 3,757 k-points) to 2.6 min (4 atoms, 4,080 k-points) on 4 vCPUs, summing to 6.6 min.", "Together these used 7.0 vCPU-hours.", "These runs were for 6 cuts of its faces together."]}}